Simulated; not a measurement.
{"formula": "Cs3RhO3", "space_group": "Cmcm", "property": "orbital make-up of the electronic states", "method": {"name": "r²SCAN+rVV10, with Löwdin's projections of the states", "program": "our DFT code", "known_error": "In our tests on 61 crystals, our DFT code and VASP agreed within 0.05 eV on a centre and 1 point on a share nine times in ten, but another choice of orbitals often changes a share by 10 to 60% of itself, and typically moves a centre by 0.1 eV, or by 0.3 for an early metal's d and 0.7 for a metal's p."}, "notes": ["Our DFT code projects the states on free atoms' orbitals, made orthogonal by Löwdin's method, and our own script averages over energy, so counts and shares are approximate.", "A shell's centre is the mean energy of the middle 80% of its filled states, over all its element's atoms, and its marks are the means around their 10% and 90% points. Its count includes its share of the bonds, so a formally empty shell has one too.", "What a shell has below the lowest energy that is counted, as in the 2s bands of N, O and F, is left out, so its count can be short.", "Energies are from the valence-band top, and states are counted down to −12 eV, or −17 for Cs 5p. A shell may have gaps between its marks, so its centre is a mean and needn't be a level. Weight in a distant band can pull a mark far out, and the centre too.", "The shares of the highest filled and the lowest empty state are means over any states that are degenerate with them. Those within 0.3 eV can differ, since a flatter band nearby can outweigh that state.", "The rest of the states lies in shells that aren't named, such as most elements' outer s, or in no orbital, as between the atoms. Most metals' empty p shells aren't projected on, so their neighbours' counts and shares take in part of that weight.", "The empty d shell of Cs isn't projected on, so the other atoms' shares take in part of that weight.", "These states are calculated without spin–orbit coupling, which would split Cs 5p."], "caution": "The crystal's structure or ground state is in some doubt; see the notes after the results.", "structure": {"cell": {"a": 9.601, "b": 11.923, "c": 6.056}, "sites": [["Cs", "4c", 0, 0.11, 0.25], ["Cs", "8g", 0.1953, 0.3868, 0.25], ["Rh", "4c", 0, 0.7079, 0.25], ["O", "4c", 0, 0.8626, 0.25], ["O", "8g", 0.1688, 0.636, 0.25]], "relaxed_in": "r²SCAN+rVV10", "starting_structure": "a calculated one from the Alexandria database"}, "values": {"filled_shells": {"Cs 5p": {"electrons_per_atom": 5.9, "centre_eV": -9.3, "lower_mark_eV": -10.1, "upper_mark_eV": -8.6}, "Rh 4d": {"electrons_per_atom": 7.4, "centre_eV": -3.05, "lower_mark_eV": -5.8, "upper_mark_eV": -0.2}, "O 2p": {"electrons_per_atom": 5.0, "centre_eV": -3.71, "lower_mark_eV": -5.9, "upper_mark_eV": -1.2}}, "shares_within_0.3_eV_of_the_valence_band_top_percent": {"Rh 4d": 52, "O 2p": 44, "the rest": 4}, "shares_within_0.3_eV_of_the_conduction_band_bottom_percent": {"Rh 4d": 44, "O 2p": 42, "the rest": 14}, "shares_of_the_highest_filled_state_percent": {"O 2p": 49, "Rh 4d": 49, "the rest": 3}, "shares_of_the_lowest_empty_state_percent": {"Rh 4d": 42, "O 2p": 38, "the rest": 21}}, "ground_state": {"method": "r²SCAN+rVV10", "program": "our DFT code", "energy_above_hull_meV_per_atom": 16, "magnetic_order": "none"}, "notes_on_the_results": {"notes": ["The highest energy at which Cs 5p holds most of the states is −8.66 eV, and the next band begins 2.70 eV above that.", "The remaining notes are on the crystal's structure and ground state.", "The crystal's relaxation began in space group P2_1/m with 14 atoms in the primitive cell, and ended within 0.03 Å of the higher symmetry of space group Cmcm.", "In our tests on compounds of Rh, Ir, Pd, Pt or Au with oxygen or a halogen, so narrow a gap in r²SCAN+rVV10 was typically 45 to 65% narrower than HSE06's, which may itself be too wide."]}, "run_times": {"this_property": ["Our DFT code, r²SCAN+rVV10 single point with density of states (14 atoms, 4×4×4 k-mesh, 576-point k-mesh for the density of states): 52 s on 16 vCPUs (Intel Xeon)."]}}